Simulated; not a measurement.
{"formula": "MgTiPd2Cu2Al2", "space_group": "P-4m2", "property": "Bader charges", "method": {"name": "r²SCAN, with Bader's analysis of the density", "program": "our DFT code", "known_error": "In our tests on over 100 crystals, our DFT code's and VASP's mean charges of an element differed by 0.01 e in the median, and by about 0.3 e at most, in perchlorates, where our DFT code's match a calculation with all the electrons."}, "notes": ["Sites are numbered by element in the order of the structure's list, and are given only where an element's atoms differ by 0.05 e or more.", "A Bader charge is not an oxidation state: in a salt it's usually smaller, and in an alloy it also counts how the atoms share the space.", "Our own script averages the atoms' charges, and gives any maximum of the density on a bond between two like atoms of a non-metal or metalloid to those atoms.", "Electrons between the atoms, as in an electride, count as an atom's unless the density has a maximum there."], "structure": {"cell": {"a": 4.37, "c": 6.029}, "sites": [["Mg", "1a", 0, 0, 0], ["Ti", "1c", 0.5, 0.5, 0.5], ["Pd", "2g", 0, 0.5, 0.2654], ["Cu", "2g", 0, 0.5, 0.7444], ["Al", "1b", 0.5, 0.5, 0], ["Al", "1d", 0, 0, 0.5]], "relaxed_in": "r²SCAN", "starting_structure": "a calculated one from the Open Quantum Materials Database"}, "values": {"mean_charges_e": {"Mg": 1.61, "Ti": 1.46, "Pd": -1.94, "Cu": -0.87, "Al": 1.28}, "charges_of_unlike_sites_e": {"Al1": 1.01, "Al2": 1.54}, "mean_basin_volumes_Å3": {"Mg": 5.3, "Ti": 9.7, "Pd": 23.6, "Cu": 16.9, "Al": 9.5}}, "ground_state": {"method": "r²SCAN", "program": "our DFT code", "energy_above_hull_meV_per_atom": 56, "magnetic_order": "none"}, "run_times": {"this_property": ["Our DFT code, r²SCAN single point with Bader charges (8 atoms, 768 k-points): 43 s on 4 vCPUs (AMD EPYC)."]}}